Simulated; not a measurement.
{"formula": "Zr7Pt3", "space_group": "P6_3mc", "property": "Bader charges", "method": {"name": "r²SCAN, with Bader's analysis of the density", "program": "our DFT code", "known_error": "In our tests on over 100 crystals, our DFT code's and VASP's mean charges of an element differed by 0.01 e in the median, and by about 0.3 e at most, in perchlorates, where our DFT code's match a calculation with all the electrons."}, "notes": ["Sites are numbered by element in the order of the structure's list, and are given only where an element's atoms differ by 0.05 e or more.", "A Bader charge is not an oxidation state: in a salt it's usually smaller, and in an alloy it also counts how the atoms share the space.", "Our own script averages the atoms' charges, and gives any maximum of the density on a bond between two like atoms of a non-metal or metalloid to those atoms.", "Electrons between the atoms, as in an electride, count as an atom's unless the density has a maximum there.", "The values leave out spin–orbit coupling."], "values": {"mean_charges_e": {"Zr": 1.12, "Pt": -2.61}, "charges_of_unlike_sites_e": {"Zr1": 1.03, "Zr2": 1.24, "Zr3": 1.03}, "mean_basin_volumes_Å3": {"Zr": 17.9, "Pt": 30.2}}, "structure": {"cell": {"a": 9.257, "c": 5.831}, "sites": [["Zr", "2b", "1/3", "2/3", 0], ["Zr", "6c", 0.1362, 0.8638, 0.1606], ["Zr", "6c", 0.4582, 0.5418, 0.4498], ["Pt", "6c", 0.1882, 0.8118, 0.7205]], "relaxed_in": "r²SCAN", "starting_structure": "a calculated one from the Alexandria database"}, "ground_state": {"method": "r²SCAN", "program": "our DFT code", "energy_above_hull_meV_per_atom": 6, "magnetic_order": "none"}, "run_times": {"this_property": ["Our DFT code, r²SCAN single point with Bader charges (20 atoms, 243 k-points): 39 s on 16 vCPUs (Intel Xeon)."]}}